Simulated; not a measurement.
{"material": "amorphous SiO₂/largely crystalline HfO₂ with an oxide layer of 50% Sn and 50% Ti, at 10.9×10¹⁴ cations/cm²", "family": "thinner and thicker dipole layers between amorphous silica and largely crystalline hafnia", "design": {"dopant": "Ti", "codopant": "Sn", "share": 50, "cations": 12}, "added_cations_1e14_per_cm2": {"Sn": 5.44, "Ti": 5.44}, "method": "Learned potentials made this structure. NEP89 quenched the two films, and PET-MAD relaxed them, and then, with every mass set to 25 u, melted the middle of the stack at 5000 K, held it at 3200 K for 4.5 ps, cooled it to 1400 K in 9 ps and then to 100 K, and relaxed it. r²SCAN at 500 eV (PAW, Γ point, dipole correction) then relaxed it for up to 12 steps, towards 0.12 eV/Å. Atoms tagged 0 stayed where the potentials put them, and those tagged 2 moved as one body. The undoped stacks' and crystalline oxides' values were calculated beforehand in the DFT code, with the same PAW files. A threshold shift is the vacuum step of a blank, which is the same stack with a layer of HfO₂, less this stack's. The blank's layer has as many cations as this one. What HSE06 adds to the blank is taken from a blank with eight. No cell was tested for whether bonds still join the silica to the hafnia.", "check_against_measurements": "At this dose the method failed its check. With La, Al and Y, mean shifts from the blank were 0.37 V off, where predicting no shift gives 0.29, though the three came out in the measured order. From the stack with no layer, which wasn't the check's zero, they were 0.20 V off. The measured values were interpolated or scaled from other doses, and the other elements and quantities are unchecked at this one. No measured shift was compared for Sn. Measured with Ti alone, in other stacks: about +0.25 V for 1 nm of its oxide (Maeng et al., Applied Physics Letters 96, 082905, 2010).", "limits": "There is no silicon channel, gate metal or fixed charge, and the layer was put at the interface by hand. The potentials have no explicit long-range electrostatics. PET-MAD's energies favour large dipoles more than r²SCAN's do, so it probably exaggerates differences between layers. The slab's free faces can set its gap. The melt's height is fixed by an assumed volume for each oxide, which the added thickness mostly repeats.", "note": "This is one small glass. Its step scatters from glass to glass by 0.6 to 1.2 V, depending on the layer, so only the mean of many is a prediction. A state's shares are as the DFT code divides it among the atoms, and another division would give other shares.", "zero_of_the_shifts": "The blank only adds HfO₂ to HfO₂, which should shift nothing, yet its vacuum step lies 0.41 ± 0.05 V from that of the stack with no layer, for an unknown cause. So the zero of these shifts is unsure by about that much, and those from the blank were mostly more negative than the measured ones. This layer's mean shift is negative from the blank and positive from the stack with no layer, so the calculation doesn't show which way it moves a threshold.", "threshold_shift_of_all_cells_V": {"mean": -0.137, "standard_error": 0.065, "cells": 120, "mean_from_the_stack_with_no_layer": 0.294}, "left_out_of_the_mean_because": "the gap was under 0.2 eV", "r2SCAN": {"vacuum_step_hafnia_less_silica_eV": -1.288, "slab_gap_eV": 0.015, "highest_filled_state_shares": {"O": 0.93, "Si": 0.01, "Hf": 0.01, "Ti": 0.01, "Sn": 0.04}, "lowest_empty_state_shares": {"O": 0.96, "Si": 0.0, "Hf": 0.03, "Ti": 0.01, "Sn": 0.0}, "threshold_shift_V": -0.276, "largest_force_left_eV_per_angstrom": 0.149, "dopants": {"Sn": {"effective_coordination_number": 4.61, "oxygen_bond_angstrom": 2.04, "share_of_its_oxygens_on_Si": 0.43, "share_of_its_oxygens_on_Hf": 0.43}, "Ti": {"effective_coordination_number": 4.47, "oxygen_bond_angstrom": 1.88, "share_of_its_oxygens_on_Si": 0.38, "share_of_its_oxygens_on_Hf": 0.5}}, "Si_O_Si_bridges": 38, "oxygens_on_one_Si": 20, "O_O_bonds": 0}, "structure_from_the_learned_potentials": {"cell_angstrom": [10.5, 10.5, 31.0], "elements": "O O O O O O Si O O O O O Si Si O O Si O O Si O O Si Si O O O Si O Si Si O O O O O Si O O O Si O O Si Si Si O Si Si Si Si Si O O Si Si O O O O O Si O O Si O O O O O O O Hf O Hf Hf O Hf Hf Hf O Hf O O O O O O O Hf Hf O Hf Hf O O O O Hf O O O Hf O O O O Hf O O O O O Hf O O O Hf Hf Hf O Hf O O O Hf Hf O O O O O O O O O O Hf Hf O O O Hf O O O O O Ti O Ti O O O Sn O O O O Ti Sn Sn Sn O Ti Ti O O O Ti O O O O Sn O O O O Sn", "tags": "110111010000111101000011111101010110011010100010111110011111100110000001211121212222122121212111212211212112111221112111122221221122122221211122111111111111111111111111111111111111", "positions_angstrom": [[8.726, 5.643, 13.646], [4.592, 2.86, 9.665], [5.738, 10.232, 6.576], [3.709, 10.417, 15.692], [4.57, 4.11, 16.211], [7.398, 9.76, 11.687], [6.43, 6.566, 7.804], [1.324, 9.773, 14.591], [1.25, 0.537, 7.689], [0.655, 1.933, 5.569], [3.642, 8.702, 7.014], [6.142, 5.999, 9.326], [5.965, 4.737, 15.436], [5.012, 6.625, 10.272], [10.059, 1.32, 9.366], [5.364, 5.633, 14.256], [0.728, 7.141, 8.205], [2.22, 1.87, 9.72], [9.621, 7.134, 5.658], [8.644, 1.46, 8.543], [10.139, 5.967, 7.962], [3.02, 0.403, 5.896], [7.004, 4.877, 18.059], [8.222, 0.233, 12.738], [6.719, 5.582, 16.62], [8.098, 1.718, 12.137], [1.239, 8.641, 12.168], [9.456, 7.865, 16.315], [0.461, 9.756, 5.463], [6.351, 8.669, 12.282], [0.999, 1.764, 8.726], [4.403, 5.33, 11.005], [2.16, 6.698, 7.553], [0.776, 7.419, 9.824], [9.097, 3.919, 11.233], [4.944, 6.432, 7.09], [1.363, 0.512, 6.072], [7.754, 2.403, 9.529], [2.504, 2.206, 14.649], [7.773, 0.113, 8.317], [3.798, 1.418, 9.702], [8.379, 9.39, 6.147], [7.17, 7.71, 13.281], [7.14, 9.61, 7.204], [4.124, 10.233, 6.953], [3.674, 7.267, 7.725], [8.068, 8.325, 17.025], [10.28, 2.947, 6.553], [0.481, 7.388, 11.438], [0.849, 9.988, 13.032], [2.082, 10.181, 15.958], [7.83, 2.912, 11.083], [9.428, 7.534, 11.956], [0.056, 8.493, 7.61], [9.87, 8.713, 6.157], [4.82, 3.742, 11.045], [0.938, 5.926, 11.987], [1.692, 0.753, 12.501], [6.866, 3.26, 17.722], [9.762, 10.266, 12.86], [0.702, 3.984, 14.157], [9.252, 5.818, 6.606], [8.962, 2.128, 7.091], [5.623, 7.748, 11.199], [8.691, 7.227, 13.409], [9.746, 4.379, 5.962], [3.961, 7.389, 9.32], [6.796, 8.162, 7.867], [7.65, 5.815, 7.012], [4.055, 0.388, 8.447], [0.745, 3.134, 7.869], [5.167, 9.368, 13.131], [5.281, 6.482, 24.006], [1.473, 6.48, 21.849], [10.425, 0.225, 20.924], [4.741, 7.436, 19.868], [5.28, 2.598, 25.48], [6.914, 8.865, 21.565], [3.53, 3.894, 25.11], [10.427, 3.311, 21.419], [1.781, 2.598, 25.482], [7.032, 9.145, 25.107], [0.031, 0.115, 23.721], [7.03, 2.644, 23.525], [7.399, 0.055, 14.141], [5.283, 7.85, 25.478], [5.28, 10.29, 25.532], [0.295, 2.148, 19.887], [3.528, 2.643, 23.525], [10.347, 5.007, 18.026], [3.53, 9.144, 25.107], [8.959, 9.214, 21.576], [7.028, 3.894, 25.11], [2.168, 1.984, 18.672], [4.893, 9.182, 21.207], [3.724, 5.955, 20.591], [3.53, 0.116, 23.718], [7.78, 0.882, 17.772], [8.778, 6.48, 24.008], [0.034, 7.895, 23.521], [0.152, 4.844, 20.112], [1.663, 3.61, 17.206], [0.031, 9.142, 25.109], [1.128, 9.17, 21.448], [3.532, 5.367, 23.721], [1.966, 3.866, 21.707], [5.243, 1.429, 22.026], [1.78, 6.48, 24.005], [6.899, 3.52, 14.94], [9.938, 6.372, 16.706], [5.678, 4.1, 21.757], [8.781, 7.849, 25.479], [8.78, 10.291, 25.537], [7.023, 2.164, 21.362], [1.66, 1.061, 21.93], [0.178, 7.513, 19.367], [0.031, 2.642, 23.528], [5.829, 1.323, 18.41], [10.354, 7.576, 21.344], [3.996, 3.005, 21.262], [8.363, 3.781, 21.273], [5.282, 1.231, 24.007], [3.532, 7.893, 23.523], [1.78, 5.04, 25.533], [5.28, 5.04, 25.534], [7.084, 5.365, 20.992], [1.78, 1.23, 24.009], [8.782, 2.6, 25.482], [3.945, 1.793, 17.657], [5.795, 2.653, 19.862], [8.777, 5.04, 25.536], [7.029, 5.366, 23.72], [8.676, 6.488, 21.869], [7.034, 7.895, 23.522], [1.78, 7.849, 25.476], [7.033, 0.118, 23.72], [1.781, 10.29, 25.535], [3.002, 10.018, 20.97], [0.029, 3.894, 25.112], [1.613, 0.042, 19.353], [3.014, 3.675, 19.517], [9.791, 9.919, 19.156], [8.782, 1.232, 24.011], [0.028, 5.366, 23.722], [1.854, 5.802, 18.442], [4.314, 7.004, 17.773], [5.481, 8.654, 15.661], [1.422, 0.965, 16.758], [3.168, 5.399, 17.24], [3.722, 3.23, 12.132], [4.388, 8.773, 17.051], [6.392, 3.605, 11.42], [9.01, 1.444, 21.88], [3.593, 1.277, 20.106], [10.122, 4.628, 12.74], [9.37, 7.974, 14.684], [7.038, 8.084, 19.739], [9.475, 1.665, 15.059], [8.411, 5.188, 18.807], [2.068, 5.283, 20.438], [0.652, 2.652, 15.629], [3.634, 6.588, 13.884], [7.967, 2.304, 16.194], [6.018, 5.48, 19.23], [3.358, 1.544, 12.699], [5.667, 10.244, 14.666], [5.984, 1.26, 16.147], [0.065, 8.9, 16.905], [5.4, 9.719, 18.228], [0.967, 8.91, 18.517], [2.724, 6.104, 15.749], [4.799, 1.344, 13.846], [4.083, 0.764, 11.143], [5.895, 6.898, 21.67], [4.184, 2.144, 15.694], [9.62, 3.439, 16.94], [2.424, 8.99, 17.062], [3.005, 8.488, 19.616], [7.037, 0.279, 20.227], [7.908, 9.534, 18.574]]}, "structure_after_r2SCAN": {"cell_angstrom": [10.5, 10.5, 31.0], "elements": "O O O O O O Si O O O O O Si Si O O Si O O Si O O Si Si O O O Si O Si Si O O O O O Si O O O Si O O Si Si Si O Si Si Si Si Si O O Si Si O O O O O Si O O Si O O O O O O O Hf O Hf Hf O Hf Hf Hf O Hf O O O O O O O Hf Hf O Hf Hf O O O O Hf O O O Hf O O O O Hf O O O O O Hf O O O Hf Hf Hf O Hf O O O Hf Hf O O O O O O O O O O Hf Hf O O O Hf O O O O O Ti O Ti O O O Sn O O O O Ti Sn Sn Sn O Ti Ti O O O Ti O O O O Sn O O O O Sn", "tags": "110111010000111101000011111101010110011010100010111110011111100110000001211121212222122121212111212211212112111221112111122221221122122221211122111111111111111111111111111111111111", "positions_angstrom": [[8.716, 5.513, 13.632], [4.572, 2.862, 9.65], [5.738, 10.232, 6.576], [3.838, 10.232, 15.667], [4.713, 4.042, 16.096], [7.468, 9.677, 11.628], [6.43, 6.566, 7.804], [1.445, 9.574, 14.541], [1.25, 0.537, 7.689], [0.655, 1.933, 5.569], [3.642, 8.702, 7.014], [6.142, 5.999, 9.326], [6.17, 4.588, 15.316], [5.004, 6.6, 10.259], [10.057, 1.326, 9.369], [5.553, 5.496, 14.152], [0.728, 7.141, 8.205], [2.213, 1.846, 9.74], [9.621, 7.134, 5.658], [8.644, 1.46, 8.543], [10.139, 5.967, 7.962], [3.02, 0.403, 5.896], [7.162, 4.622, 17.964], [8.304, 0.158, 12.658], [6.945, 5.377, 16.534], [8.19, 1.652, 12.076], [1.289, 8.512, 12.148], [9.594, 7.615, 16.271], [0.461, 9.756, 5.463], [6.423, 8.602, 12.253], [0.999, 1.764, 8.726], [4.418, 5.289, 11.001], [2.16, 6.698, 7.553], [0.798, 7.349, 9.828], [9.077, 3.902, 11.177], [4.944, 6.432, 7.09], [1.363, 0.512, 6.072], [7.727, 2.391, 9.507], [2.55, 2.115, 14.7], [7.773, 0.113, 8.317], [3.794, 1.416, 9.679], [8.379, 9.39, 6.147], [7.246, 7.665, 13.27], [7.14, 9.61, 7.204], [4.124, 10.233, 6.953], [3.674, 7.267, 7.725], [8.252, 8.14, 17.0], [10.28, 2.947, 6.553], [0.518, 7.265, 11.428], [0.921, 9.852, 13.006], [2.227, 9.896, 15.908], [7.836, 2.866, 11.058], [9.466, 7.399, 11.939], [0.056, 8.493, 7.61], [9.87, 8.713, 6.157], [4.832, 3.696, 11.042], [0.975, 5.802, 11.999], [1.762, 0.632, 12.506], [6.864, 3.048, 17.62], [9.837, 10.174, 12.836], [0.565, 3.563, 14.026], [9.252, 5.818, 6.606], [8.962, 2.128, 7.091], [5.642, 7.675, 11.222], [8.738, 7.101, 13.389], [9.746, 4.379, 5.962], [3.961, 7.389, 9.32], [6.796, 8.162, 7.867], [7.65, 5.815, 7.012], [4.055, 0.388, 8.447], [0.745, 3.134, 7.869], [5.229, 9.306, 13.09], [5.615, 5.986, 23.93], [1.79, 5.978, 21.77], [10.769, -0.223, 20.907], [5.117, 7.116, 19.764], [5.614, 2.102, 25.403], [7.281, 8.4, 21.531], [3.864, 3.398, 25.033], [10.634, 2.946, 21.396], [2.115, 2.102, 25.406], [7.366, 8.649, 25.031], [0.365, -0.381, 23.645], [7.364, 2.148, 23.449], [7.474, 0.022, 14.064], [5.617, 7.354, 25.401], [5.614, 9.794, 25.455], [0.539, 1.733, 19.926], [3.863, 2.147, 23.448], [10.508, 4.697, 17.96], [3.865, 8.648, 25.031], [9.352, 8.746, 21.534], [7.362, 3.398, 25.033], [2.237, 1.588, 18.606], [5.234, 8.757, 21.17], [3.944, 5.667, 20.384], [3.865, -0.38, 23.641], [7.823, 0.674, 17.83], [9.113, 5.984, 23.931], [0.368, 7.398, 23.445], [0.414, 4.458, 20.023], [1.41, 3.117, 17.356], [0.365, 8.646, 25.032], [1.527, 8.699, 21.345], [3.866, 4.87, 23.644], [2.256, 3.482, 21.647], [5.54, 0.97, 21.942], [2.114, 5.984, 23.929], [6.998, 3.287, 14.858], [10.076, 6.121, 16.679], [5.84, 3.76, 21.738], [9.115, 7.353, 25.402], [9.114, 9.795, 25.46], [7.374, 1.633, 21.313], [2.089, 0.616, 21.822], [0.53, 7.091, 19.275], [0.366, 2.146, 23.451], [5.788, 1.137, 18.351], [10.663, 7.121, 21.277], [4.324, 2.546, 21.313], [8.62, 3.335, 21.233], [5.616, 0.735, 23.93], [3.866, 7.397, 23.446], [2.114, 4.544, 25.456], [5.614, 4.544, 25.458], [7.334, 4.911, 20.891], [2.115, 0.734, 23.933], [9.116, 2.103, 25.406], [4.012, 1.799, 17.557], [6.202, 2.31, 19.872], [9.111, 4.544, 25.459], [7.363, 4.87, 23.643], [8.977, 6.03, 21.76], [7.368, 7.398, 23.446], [2.114, 7.352, 25.4], [7.367, -0.378, 23.643], [2.116, 9.793, 25.458], [3.401, 9.63, 20.858], [0.364, 3.398, 25.035], [1.868, -0.333, 19.296], [3.149, 3.206, 19.634], [10.028, 9.548, 19.125], [9.117, 0.735, 23.934], [0.362, 4.87, 23.645], [2.183, 5.346, 18.229], [4.648, 6.84, 17.612], [5.742, 8.589, 15.634], [1.561, 0.628, 16.751], [3.549, 5.44, 17.021], [3.752, 3.19, 12.16], [4.602, 8.656, 16.979], [6.391, 3.522, 11.441], [9.368, 1.01, 21.83], [4.013, 0.854, 19.874], [10.115, 4.524, 12.7], [9.497, 7.78, 14.654], [7.292, 7.754, 19.626], [9.56, 1.207, 15.272], [8.557, 4.824, 18.796], [2.364, 4.898, 20.248], [0.669, 2.344, 15.593], [3.778, 6.317, 13.639], [7.99, 2.043, 16.167], [6.181, 5.196, 19.145], [3.404, 1.462, 12.66], [5.764, 10.148, 14.612], [6.043, 1.092, 16.119], [0.262, 8.6, 16.842], [5.595, 9.542, 18.208], [1.174, 8.568, 18.435], [2.906, 6.056, 15.554], [4.851, 1.273, 13.812], [4.129, 0.75, 11.113], [6.221, 6.471, 21.548], [4.291, 2.067, 15.609], [9.538, 3.355, 16.733], [2.618, 8.687, 16.978], [3.388, 8.188, 19.464], [7.431, -0.216, 20.376], [8.082, 9.331, 18.563]]}, "run_times": ["melt and quench of 2 cells with the learned potential PET-MAD, 64 runs (180 atoms): 2,502 to 6,397 s each on 4 vCPUs (AMD EPYC, Intel Xeon).", "r²SCAN relaxation, 127 runs (180 atoms): 124 to 801 s each on 16 vCPUs (AMD EPYC, Intel Xeon).", "HSE06 single point, 4 runs (180 atoms): 538 to 1,555 s each on 16 vCPUs (AMD EPYC, Intel Xeon)."]}